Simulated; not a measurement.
{"stack_from_the_bottom_up": "Cu(111) | one sheet of h-BN | Cu(111)", "subject": "The electrical resistance and the adhesion of a thin crystalline layer between two conductors, as at the floor of a via in a chip's wiring.", "series": ["Conductors on both sides of one sheet of h-BN (what changes is the conductor, and with it the match of the lattices)", "Liners between two crystals of Cu(111) (what changes is the liner, which is one sheet, a film of about 1 nm, or a few such films)"], "method": {"structure": "Plane-wave PAW r²SCAN+rVV10 in our DFT code, at 0 K, with a smooth cutoff centred on 510 eV and no spin–orbit coupling. The slab has 48 atoms and 22 Å², with vacuum beyond it and a dipole correction. Its crystals share one plane lattice, at which each bulk was relaxed along the normal. Each lead's outer planes keep that bulk's spacing, and the upper ones move as one block. The rest was relaxed with 36 k-points in the plane and 0.2 eV of Gaussian smearing, without spin.", "search": "The learned potentials PET-MAD-XS and PET-MAD proposed forms, in 360 relaxations and short anneals. Those varied each crystal's translation and twin, and the number of each lead's atoms at its face (by whole formula units), which come from or go to its bulk. 2 of 2 independent searches ended within 0.01 J/m² of PET-MAD's lowest. r²SCAN+rVV10 relaxed 6 forms, and the lowest that kept both leads' crystals whole is given. The faces, their terminations and orientation, and the repeat were chosen, and not searched. The interfaces were kept sharp, so mixing and reaction weren't tried.", "resistance": "Landauer transmission at zero bias between two semi-infinite perfect crystals, from plane-wave PAW DFT in our DFT code, in r²SCAN, PBEsol and LAK (the meta-GGA of Lebeda, Aschebrock and Kümmel), all on one structure. The junction's potential comes from a slab of 88 atoms, with about 15 Å or more of each crystal, k-points that span 38 Å or more, a Gaussian smearing of 0.1 eV and no search for lower electronic states. Each crystal's potential comes from a bulk run of its own. The plane waves fade out smoothly around 510 eV in r²SCAN, 480 eV in PBEsol and 570 eV in LAK. The conductance per area, G, is averaged over the electrons' energies at 300 K, with the atoms at rest, and is summed over 244 inequivalent k-points in r²SCAN, on a fixed mesh of 22×22. With G₁ and G₂ the perfect crystals' ballistic conductances, the specific resistance is 1/G − (1/G₁ + 1/G₂)/2, a formula that takes the arriving electrons' directions to be randomised. 1 fΩ m² is 10⁻¹⁵ Ω m².", "adhesion": "The work of adhesion parts two materials. A bare lead is left with a perfect, pure face, for which any atoms come from or go to its bulk, and a film stays on its other side. The stack has the same layers from both ends, so only its upper side was parted. Each half keeps the stack's plane lattice, and was shaken and relaxed by r²SCAN+rVV10, with no search for reconstructions. The energies are single points with 80 k-points and 0.15 eV of smearing, extrapolated to none, each with a search for lower electronic states, which tries other magnetic orders in r²SCAN+rVV10 only. rev-vdW-DF2 and vdW-DF-cx use r²SCAN+rVV10's structures, scaled evenly to their own mean volume of the two leads."}, "checks_and_errors": {"resistance": "This method missed its lab check. On sharp joins of 27 pairs of elemental metals, the main method differed from the resistances measured in cold, mostly sputtered multilayers by a factor of 1.8 on average, with 16 too high, and several off by over threefold. A magnet counted by a quarter of the sum of its two spins' resistances. Without the 4 pairs that mix most in those samples the mean factor was 1.6. Where two pairs' measurements differ by over 75%, it ordered them rightly 83% of the time. Through a layer of h-BN it was many orders of magnitude under the one measurement, whose transferred sheet may not have been in clean contact. We found no usable measurement for a conducting liner, a residue or a compound's join. As a second code, SIESTA with TBtrans repeated 88 of our smaller junctions in PBEsol, on the same structures and by the same formula. Of those, 53 had a liner or residue, and 81 were drawn at random. It gave no result on 2 more. It hadn't finished 2 more. Our DFT code's whole resistance differed from SIESTA's by a median 1.9%, and by at most 17%.", "adhesion": "Works of adhesion missed our lab check, on 12 similar pairs, nearly all with Cu. Clean cells at 0 K differed from the measurements, most of which were made hot, by 99% of their size on average (10 too high).", "our_tests_of_these_stacks": "In 12 stacks, longer leads with refined k-points moved the resistance by under 4%, but by 9% through graphene. In eight, denser k-points moved the work by under 1%. Relaxing 4 Å more of each lead moved the work by up to 3%, and the resistance by up to 4% in six joins and by 5, 9 and 21% through three crystalline films. In 11 such stacks drawn at random, a search of twice the effort from another seed found a form over 0.01 J/m² lower once, by 0.08 J/m². The match matters more: Mo(001) | TiN(001) | Mo(001) had about three times the resistance and twice the adhesion with Mo[100] along TiN[110], atom for atom, as with their cube axes aligned, at 8:9 cells.", "limits": "The film has no vacancies or grain boundaries, and its atoms are at rest, so it lacks a real film's own resistivity, and its resistance needn't rise with its thickness. A real liner is often amorphous, off its formula or oxidised. A small repeat has no widely spaced misfit dislocations, and fixes the crystals' orientation and strain."}, "layers_in_r²SCAN+rVV10": {"lower Cu": {"crystal": "fcc", "surface_cells": 4, "principal_strains_in_the_plane_percent": [-0.3, -0.3], "strain_along_the_normal_percent": 0.2}, "h-BN": {"crystal": "h-BN", "surface_cells": 4, "principal_strains_in_the_plane_percent": [0.3, 0.3], "height_from_its_lowest_atom_to_its_highest_A": 0.0, "mean_and_largest_distance_of_an_atom_from_its_crystal's_site_A": [0.0, 0.0], "least_angle_between_its_closest_rows_(zigzag_in_the_sheet)_and_those_of_the_crystal_below_deg": 0}, "upper Cu": {"crystal": "fcc", "surface_cells": 4, "principal_strains_in_the_plane_percent": [-0.3, -0.3], "strain_along_the_normal_percent": 0.2, "least_angle_between_its_closest_rows_(zigzag_in_the_sheet)_and_those_of_the_crystal_below_deg": 0, "orientation": "the lower lead's, turned by 180° about the normal"}, "atoms_added_to_the_lower_and_the_upper_lead's_perfect_face": [0, 0]}, "resistance": {"by_method": {"r²SCAN": {"specific_resistance_fOhm_m2": 11.7, "conductance_per_fOhm_m2": 0.0796, "perfect_crystal's_ballistic_conductance_per_fOhm_m2": 1.12, "percent_of_channels_reflected": 92.9, "change_in_the_resistance_on_every_other_k_point_percent": -1.2}, "PBEsol": {"specific_resistance_fOhm_m2": 9.24, "conductance_per_fOhm_m2": 0.09873, "perfect_crystal's_ballistic_conductance_per_fOhm_m2": 1.12, "percent_of_channels_reflected": 91.2, "change_in_the_resistance_on_every_other_k_point_percent": 0.4}, "LAK": {"specific_resistance_fOhm_m2": 14.3, "conductance_per_fOhm_m2": 0.06578, "perfect_crystal's_ballistic_conductance_per_fOhm_m2": 1.12, "percent_of_channels_reflected": 94.1, "change_in_the_resistance_on_every_other_k_point_percent": -2.0}}, "range_across_methods_as_percent_of_their_mean": 43.2, "what_it_adds_to_a_via_of_10_by_10_nm_in_r²SCAN_ohm": 117}, "adhesion": {"h-BN | upper Cu": {"work_of_adhesion_J_m2": {"r²SCAN+rVV10": 0.59, "rev-vdW-DF2": 0.46, "vdW-DF-cx": 0.57}, "work_functions_of_the_parted_faces_in_r²SCAN+rVV10_eV": {"lower half": 3.93, "upper half": 4.96}}}, "bonds_and_charges_in_r²SCAN+rVV10": {"lower Cu | h-BN": {"spacing_of_the_two_first_layers_A": 3.01, "their_ranges_of_heights_A": [0.0, 0.0], "pairs_of_the_two_materials": {"Cu-B": {"shortest_A": 3.34}, "Cu-N": {"shortest_A": 3.01}}, "atoms_at_the_interface": {"lower Cu": {"Cu": {"atoms": 4, "mean_bader_charge_e": -0.02}}, "h-BN": {"B": {"atoms": 4, "mean_bader_charge_e": 2.31}, "N": {"atoms": 4, "mean_bader_charge_e": -2.32}}}}, "h-BN | upper Cu": {"spacing_of_the_two_first_layers_A": 3.0, "their_ranges_of_heights_A": [0.0, 0.0], "pairs_of_the_two_materials": {"B-Cu": {"shortest_A": 3.33}, "N-Cu": {"shortest_A": 3.0}}, "atoms_at_the_interface": {"h-BN": {"B": {"atoms": 4, "mean_bader_charge_e": 2.31}, "N": {"atoms": 4, "mean_bader_charge_e": -2.32}}, "upper Cu": {"Cu": {"atoms": 4, "mean_bader_charge_e": -0.02}}}}, "the leads' deeper relaxed planes": {"lower Cu": {"Cu": {"atoms": 8, "mean_bader_charge_e": 0.01}}, "upper Cu": {"Cu": {"atoms": 8, "mean_bader_charge_e": 0.01}}}, "net_bader_charge_e_per_nm2": {"lower Cu": 0.1, "h-BN": -0.2, "upper Cu": 0.1}}, "structure": {"about": "The relaxed slab. Its first 8 atoms and its next 8 are perfect crystal, which the lower and the upper lead continue.", "cell_A": [[5.0182, 0.0, 0.0], [-2.5091, 4.3459, 0.0], [0.0, 0.0, 36.0]], "atoms_A": [["Cu", 0.0, 2.897, 8.561], ["Cu", 1.255, 0.724, 8.561], ["Cu", 2.509, 2.897, 8.561], ["Cu", 3.764, 0.724, 8.561], ["Cu", -1.255, 3.622, 6.5], ["Cu", 0.0, 1.449, 6.5], ["Cu", 1.255, 3.622, 6.5], ["Cu", 2.509, 1.449, 6.5], ["Cu", 2.511, 2.897, 26.876], ["Cu", 3.766, 0.724, 26.876], ["Cu", 0.002, 2.897, 26.876], ["Cu", 1.257, 0.724, 26.876], ["Cu", 1.257, 3.621, 28.937], ["Cu", 2.511, 1.448, 28.937], ["Cu", -1.252, 3.621, 28.937], ["Cu", 0.002, 1.448, 28.937], ["Cu", 1.256, 0.723, 14.712], ["Cu", 0.001, 2.896, 14.712], ["Cu", 3.765, 0.723, 14.712], ["Cu", 2.51, 2.896, 14.712], ["Cu", 2.51, 1.441, 12.672], ["Cu", 1.255, 3.614, 12.672], ["Cu", 0.001, 1.441, 12.672], ["Cu", -1.254, 3.614, 12.672], ["Cu", 1.255, 2.171, 10.616], ["Cu", 2.51, -0.002, 10.616], ["Cu", -1.254, 2.171, 10.616], ["Cu", 0.0, -0.002, 10.616], ["B", 1.257, 2.17, 17.723], ["B", -1.252, 2.171, 17.723], ["B", 0.003, -0.002, 17.723], ["B", 2.512, -0.002, 17.723], ["N", 2.512, 2.895, 17.723], ["N", 0.003, 2.895, 17.723], ["N", 1.257, 0.722, 17.723], ["N", 3.767, 0.722, 17.723], ["Cu", 1.257, 0.723, 20.725], ["Cu", 0.003, 2.896, 20.725], ["Cu", 3.767, 0.723, 20.725], ["Cu", 2.512, 2.896, 20.725], ["Cu", 0.003, 1.441, 22.765], ["Cu", -1.252, 3.614, 22.765], ["Cu", 2.512, 1.441, 22.765], ["Cu", 1.257, 3.614, 22.765], ["Cu", -1.252, 2.171, 24.82], ["Cu", 0.003, -0.002, 24.82], ["Cu", 1.257, 2.171, 24.82], ["Cu", 2.512, -0.002, 24.82]]}, "run_times": ["r²SCAN+rVV10 relaxation of a bulk crystal, in our DFT code (1 atoms): 11 s on 16 vCPUs (AMD EPYC).", "r²SCAN+rVV10 relaxation of a bulk crystal, in our DFT code (4 atoms): 12 s on 8 vCPUs (AMD EPYC).", "r²SCAN+rVV10 relaxation of the bulk crystals on their common plane lattice, in our DFT code (1 atoms): 36 s on 16 vCPUs (AMD EPYC).", "search for the stack's forms with the learned potentials PET-MAD-XS and PET-MAD, 2 runs (48 atoms): 319 to 335 s each on 16 vCPUs (AMD EPYC).", "r²SCAN+rVV10 relaxation of the stack, in our DFT code, 6 runs (48 atoms): 189 to 647 s each on 16 vCPUs (AMD EPYC, Intel Xeon).", "r²SCAN+rVV10 single point, in our DFT code (48 atoms): 25 s on one H200.", "r²SCAN+rVV10 relaxation of one of the parted halves, in our DFT code, 2 runs (20 to 28 atoms): 35 to 138 s each on 16 vCPUs (AMD EPYC, Intel Xeon).", "r²SCAN+rVV10 single point, in our DFT code, 2 runs (20 to 28 atoms): 187 to 305 s each on 16 vCPUs (AMD EPYC).", "rev-vdW-DF2 relaxation of a bulk crystal, in our DFT code (1 atoms): 10 s on 16 vCPUs (AMD EPYC).", "rev-vdW-DF2 single point, in our DFT code, 2 runs (20 to 28 atoms): 129 to 159 s each on 16 vCPUs (AMD EPYC).", "vdW-DF-cx relaxation of a bulk crystal, in our DFT code (1 atoms): 9 s on 16 vCPUs (AMD EPYC).", "vdW-DF-cx single point, in our DFT code, 2 runs (20 to 28 atoms): 140 to 188 s each on 16 vCPUs (AMD EPYC).", "rev-vdW-DF2 single point, in our DFT code (48 atoms): 20 s on one H200.", "vdW-DF-cx single point, in our DFT code (48 atoms): 17 s on one H200.", "r²SCAN transmission in our DFT code (88 atoms): 38 s on one H200.", "PBEsol transmission in our DFT code (88 atoms): 50 s on one H200.", "LAK transmission in our DFT code (88 atoms): 59 s on one H200."]}